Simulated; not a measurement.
{"formula": "Sc12Fe6Sb", "space_group": "Im-3", "property": "magnetic ground state among collinear orders", "method": {"name": "r²SCAN", "program": "dft", "known_error": "On metals of V to Ni other than oxides and halides in our tests, it told rightly whether a magnet has a net moment or is an antiferromagnet in 82 of 96, made strong magnets' net moments 14% too large on average, and gave moments to 13 of 22 that have no magnetic order. Its competing phases and elements may have used any of our builds. Put on one zero, their energies agreed within 0.13 meV per atom in nine of ten, but about one magnetic run in fifty ended in another state."}, "notes": ["The moments are spins alone, and a site's is that within a sphere whose radius is about 0.4 of its atom's shortest bond.", "The values with spin–orbit coupling rest on a further run, with no atom moved and the spins started along c. All the others leave it out.", "Moments that are too large can reverse the polarisation's sign, as they do in iron.", "r²SCAN puts the magnetic metals Cr, Fe and Co too low in energy beside many of their compounds, so one that has been made can seem unstable, most of all where that element is among its competing phases.", "In our tests r²SCAN made most magnetic metals' net moments too large, a few by over half. A weak moment can be several times too large, and even a large one may not be real."], "caution": "Some of these results are doubtful; see the notes after them.", "structure": {"cell": {"a": 9.097}, "sites": [["Sc", "24g", 0, 0.1973, 0.2943], ["Fe", "12e", 0.1168, 0, 0.5], ["Sb", "2a", 0, 0, 0]], "relaxed_in": "r²SCAN", "starting_structure": "a calculated one from the Alexandria database"}, "values": {"magnetic_order": "ferromagnetic", "kind_of_order_is_decided_in_this_method": true, "net_moment_μB_per_formula_unit": 7.31, "magnetisation_T": 0.23, "site_moments_μB": {"Sc": -0.2, "Fe": 2.0}, "spin_polarisation_at_fermi_level_percent": -22, "with_spin_orbit": {"sizes_of_spin_moments_μB": {"Sc": 0.2, "Fe": 2.0}, "net_spin_moment_μB_per_formula_unit": 7.29}, "without_it_on_the_same_k_points": {"sizes_of_spin_moments_μB": {"Sc": 0.2, "Fe": 2.0}, "net_spin_moment_μB_per_formula_unit": 7.3}, "list_of_orders": [{"order": "parallel spins", "energy_meV_per_magnetic_atom": 0}, {"order": "spins opposed in none of the Fe–Fe pairs at 2.13 Å, 1/3 at 3.64 Å and all at 6.87 Å", "energy_meV_per_magnetic_atom": 43}, {"order": "spins opposed in 1/6 of the Fe–Fe pairs at 2.13 Å, 1/4 at 3.64 Å and 7/12 at 6.87 Å", "energy_meV_per_magnetic_atom": 53}, {"order": "spins opposed in none of the Fe–Fe pairs at 2.13 Å, 2/3 at 3.64 Å and none at 6.87 Å", "energy_meV_per_magnetic_atom": 80}, {"order": "spins opposed in all of the Fe–Fe pairs at 2.13 Å, half at 3.64 Å and none at 6.87 Å", "energy_meV_per_magnetic_atom": 151}]}, "ground_state": {"method": "r²SCAN", "program": "dft", "energy_above_hull_meV_per_atom": 106}, "notes_on_the_results": {"notes": ["By their coarse meshes of k-points, the list's energies can be several meV off.", "The polarisation is averaged over about 0.1 eV, and is negative since it favours the minority spin.", "This is the lowest state found from 13 collinear starts. The list's distances and energies, per Fe, are from rougher runs with fewer k-points, on the structure relaxed from parallel spins. With the two compared states relaxed and with the full k-points, the best other state lies 40 meV per Fe higher. The list leaves out further states, from +95 up."]}}